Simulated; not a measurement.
{"formula": "MnB2", "space_group": "P6/mmm", "property": "relaxed structure and ground state", "method": {"name": "r²SCAN", "program": "dft", "in_general": "The crystal is relaxed with density functional theory in a plane-wave PAW code, using r²SCAN, a meta-GGA functional, with spin. DFT starts from a learned potential's guess (PET-MAD or PET-OMat) where that lies near the starting structure, and from the starting structure too where the guess goes far. A few collinear magnetic orders are tried wherever a moment survives, and the relaxation keeps the starting symmetry unless such an order lowers it. All this is at 0 K, for perfectly ordered crystals, without zero-point energy, spin–orbit coupling, a Hubbard U or long-range dispersion forces.", "caveats": ["In our tests r²SCAN made most magnetic metals' net moments too large, a few by over half. A weak moment can be several times too large, and even a large one may not be real."]}, "notes": ["In our tests r²SCAN made most magnetic metals' net moments too large, a few by over half. A weak moment can be several times too large, and even a large one may not be real."], "structure": {"cell": {"a": 3.005, "c": 3.021}, "sites": [["Mn", "1a", 0, 0, 0], ["B", "2d", "1/3", "2/3", 0.5]], "relaxed_in": "r²SCAN", "starting_structure": "a measured one from the Crystallography Open Database", "before_relaxation": {"space_group": "P6/mmm", "cell": {"a": 3.007, "c": 3.037}, "sites": [["Mn", "1a", 0, 0, 0], ["B", "2d", "1/3", "2/3", 0.5]]}}, "values": {"volume_Å3_per_atom": 7.87, "density_g_per_cm3": 5.38, "formation_energy_eV_per_atom": -0.336, "cohesive_energy_eV_per_atom": 5.54, "band_gap_eV": 0.0, "magnetic_order": "antiferromagnetic", "net_spin_moment_μB_per_formula_unit": 0.0, "largest_atomic_spin_moment_μB": 2.9}, "measured": ["Measured at an unlisted temperature: a = 3.007 Å and c = 3.037 Å (Acta Chemica Scandinavica, 1960; COD 9015638). The relaxed volume is 0.7% smaller."], "notes_on_the_results": {"notes": ["Relaxed MnB₂: space group P6/mmm, 3 atoms in the primitive cell, 7.87 Å³ per atom, 5.38 g/cm³", "Neighbours: Mn has 12 B at 2.30 Å and 8 Mn (6 at 3.01 and 2 at 3.02 Å). B has 3 B at 1.73 Å and 6 Mn at 2.30 Å.", "Formation energy: −0.336 eV per atom, from antiferromagnetic δ-Mn (space group Im-3m, lower in r²SCAN than its usual form) and α-rhombohedral B (space group R-3m).", "Cohesive energy: 5.54 eV per atom, from free atoms. The elements' own are Mn 3.23, B 6.19.", "Magnetism: antiferromagnetic, with no net moment. Spins are parallel out to 3.01 Å, and opposed in all of the Mn–Mn pairs at 3.02 Å and in all at 4.26 Å. The spins form alternating (001) layers, 3.0 Å apart. The moments within atomic spheres, whose radii are about 0.4 of each atom's shortest bond and so grow with it, are Mn ±2.90 μB.", "This is the lowest state found from nine collinear starts. On the structure relaxed from parallel spins, rougher runs with fewer k-points give the states these energies in meV per Mn, by the share of Mn–Mn pairs that are opposed: this order (none at 2.99 Å, all at 3.08 Å and none at 5.17 Å), −200; none at 2.99 Å, half at 3.08 Å and none at 5.17 Å, −77; 1/3 at 2.99 Å, all at 3.08 Å and 2/3 at 5.17 Å, −71; parallel, 0. With each relaxed and with the full k-points, this state lies 212 meV per Mn below parallel spins. The list leaves out further states, from +96 up.", "Band gap (r²SCAN): none, as the valence and conduction bands overlap, by at least 0.59 eV. The density of states at the Fermi level, averaged over about 0.1 eV, is 0.08 per eV per atom."]}, "run_times": {"this_calculation": ["r²SCAN single point, 11 runs: from 1 s (3 atoms, 12×12×12 k-mesh, light settings) to 41 s (12 atoms, 432 k-points, spin-polarised, light settings) on 4 vCPUs, summing to 3.1 min.", "r²SCAN relaxation, 2 runs (spin-polarised): 50 s (3 atoms, 1,911 k-points, 10 steps) and 53 s (6 atoms, 882 k-points, 6 steps) on 4 vCPUs (Intel Xeon).", "r²SCAN relaxation, 3 runs (spin-polarised): from 14 s (6 atoms, 792 k-points, 8 steps) to 34 s (6 atoms, 800 k-points, 9 steps) on 16 vCPUs, summing to 70 s.", "r²SCAN single point with band energies, 2 runs (6 atoms, 2,048 k-points, spin-polarised): 4 s (bands at 330 k-points) and 8 s (bands at 1,046 k-points) on 16 vCPUs (AMD EPYC).", "r²SCAN single point with band energies, 2 runs (6 atoms, 2,048 k-points, spin-polarised): 13 s (bands at 38 k-points) and 19 s (bands at 40 k-points) on 4 vCPUs.", "Together these used 43 vCPU-minutes."]}}